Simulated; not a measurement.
{"formula": "Ti4ZnInN2", "space_group": "P-6m2", "property": "electric field gradients and quadrupole couplings", "method": {"name": "r²SCAN", "program": "dft", "known_error": "In our tests on 74 crystals, 83 quadrupole couplings of various elements lay typically 10% from the measured ones, and within 25% four times in five, though small ones can be far off."}, "notes": ["The gradients are for atoms at rest. Vzz is the tensor's principal value of largest size. A coupling is the size of eQVzz/h, for the isotope's tabulated quadrupole moment Q (Stone, IAEA, INDC(NDS)-0833, 2021). A site's number counts its element's sites in the structure's order.", "Spin–orbit coupling is left out, which can move the gradients at and beside In. In our tests it moved some heavy elements' by next to nothing, and Bi's in Bi₂Se₃ by over half."], "caution": "Some of these results are doubtful; see the notes after them.", "values": {"sites": {"Ti1": {"Vzz_1e21_V_per_m2": 1.99, "asymmetry": 0.0, "isotope": "49Ti", "quadrupole_coupling_size_MHz": 11.9, "highest_NQR_line_MHz": 2.54}, "Ti2": {"Vzz_1e21_V_per_m2": 1.77, "asymmetry": 0.0, "isotope": "49Ti", "quadrupole_coupling_size_MHz": 10.5, "highest_NQR_line_MHz": 2.26}, "Zn": {"Vzz_1e21_V_per_m2": -9.6, "asymmetry": 0.0, "isotope": "67Zn", "quadrupole_coupling_size_MHz": 28.3, "highest_NQR_line_MHz": 8.49}, "In": {"Vzz_1e21_V_per_m2": -21.8, "asymmetry": 0.0, "Vzz_axis": "along c", "isotope": "115In", "quadrupole_coupling_size_MHz": 408, "highest_NQR_line_MHz": 67.9}, "N": {"Vzz_1e21_V_per_m2": -0.1, "asymmetry": 0.0, "isotope": "14N", "quadrupole_coupling_size_MHz": 0.05, "highest_NQR_line_MHz": 0.038}}}, "structure": {"cell": {"a": 3.045, "c": 13.604}, "sites": [["Ti", "2g", 0, 0, 0.3238], ["Ti", "2h", "1/3", "2/3", 0.1601], ["Zn", "1a", 0, 0, 0], ["In", "1d", "1/3", "2/3", 0.5], ["N", "2i", "2/3", "1/3", 0.2415]], "relaxed_in": "r²SCAN", "starting_structure": "a calculated one from the Open Quantum Materials Database"}, "ground_state": {"method": "r²SCAN", "program": "dft", "energy_above_hull_meV_per_atom": 18, "magnetic_order": "none"}, "notes_on_the_results": {"notes": ["By Löwdin's projections, In's p orbital along the axis of Vzz holds 1.09 electrons, and the two across it 0.68 each on average. These counts move charge from anions to cations, so they compare only between sites with like neighbours, and to about 0.03 electron. In our tests such counts followed large changes of a gradient, but not always those of about 10%.", "At Ti1, Ti2, Zn and N, a coarser mesh of k-points may change the gradient by up to a quarter, or by 0.04 × 10²¹ V/m² where it is small."]}, "run_times": {"this_property": ["r²SCAN single point with electric field gradients (8 atoms, 4,374 k-points): 17 s on 16 vCPUs (AMD EPYC).", "r²SCAN single point with electric field gradients (8 atoms, 2,205 k-points): 26 s on 4 vCPUs (AMD EPYC).", "r²SCAN single point (8 atoms, 1,024 k-points): 27 s on 4 vCPUs (AMD EPYC).", "Together these used 8.1 vCPU-minutes."]}}